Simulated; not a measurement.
{"formula": "CeRhAs", "space_group": "Pnma", "property": "the thermal expansion, the Grüneisen parameter, and the volume and bulk modulus when warm", "method": {"name": "quasi-harmonic phonons, starting from the crystal as relaxed in r²SCAN", "program": "The DFT code; the learned potential PET-OMat", "settings": {"functional": "PBEsol", "axes": false}, "run_in": "PBEsol", "in_general": "Phonons at a few wavevectors are calculated with the crystal pulled and pushed, after relaxing it in the chosen functional. Grüneisen's relation gives the expansion, at the volume of 0 K. Further anharmonicity and magnetic disorder are left out. For 50 simple crystals at 300 K, PBEsol and r²SCAN were typically 5–10% off measurement, and one time in ten a quarter off (Adachi, 2009; Corruccini and Gniewek, 1961; others). The DFT code gives the forces and stresses. Our own scripts take the compliance and the phonons by finite differences, and sum over the modes. Learned potentials, on structures that they relaxed, usually guide the choice of wavevectors and swelling."}, "caution": "Some of these results are doubtful; see the notes after them.", "values": {"mean_linear_thermal_expansion_at_300_K_by_PBEsol_in_10⁻⁶/K": null, "mean_linear_thermal_expansion_from_300_to_1000_K_by_PBEsol_in_10⁻⁶/K": null, "mean_Grüneisen_parameter_at_300_K_by_PBEsol": null, "thermal_pressure_coefficient_at_300_K_by_PBEsol_in_MPa/K": null, "Reuss_bulk_modulus_at_300_K_by_PBEsol_in_GPa": null, "heat_capacity_at_constant_pressure_at_300_K_by_PBEsol_in_J/(K·mol_of_atoms)": null, "volume_at_300_K_with_vibrations_by_PBEsol_in_Å³_per_atom": null, "mean_linear_thermal_expansion_at_300_K_in_the_full_quasi-harmonic_approximation_by_PBEsol_in_10⁻⁶/K": null, "share_of_the_positive_part_of_the_expansion_at_300_K_that_modes_with_a_negative_Grüneisen_parameter_cancel_by_PBEsol_in_%": null}, "structure": {"cell": {"a": 7.688, "b": 4.431, "c": 7.137}, "sites": [["Ce", "4c", -0.0091, 0.25, 0.2314], ["Rh", "4c", 0.2551, 0.25, 0.557], ["As", "4c", 0.2792, 0.25, 0.9053]], "relaxed_in": "r²SCAN", "starting_structure": "a measured one from the Crystallography Open Database"}, "notes_on_the_results": {"notes": ["Thermal expansion, quasi-harmonic to first order, in the DFT code with PBEsol, after relaxing the crystal again in that method, to 19.23 Å³ per atom. There it has lost its gap and its moments, so these are the phonons of another electronic state. The expansion isn't settled, since some modes change so steeply with strain that the approximation fails by 300 K, as it does near a soft mode or in a very anharmonic crystal. The mode most at fault lies at 12 cm⁻¹, with 72% of its kinetic energy on Rh, and has a Grüneisen parameter of −355.0. Taken at face value it gives a mean linear coefficient of −4483 × 10⁻⁶/K. The numbers that follow may be far off, and aren't counted as results. The phonons are frozen waves at 2 special wavevectors, in supercells of up to 24 atoms, with the crystal pulled and pushed by up to 0.8%. The wavevectors were chosen by the learned potential PET-OMat, which gives 13.3 × 10⁻⁶/K for the mean coefficient, on a structure that the potential relaxed and DFT didn't.", "At 300 K the mean linear coefficient is −4483 × 10⁻⁶/K. The mean coefficient is −4485 at 100 K and −4484 at 200 K. By 400 K its mean length has changed by over 1.7%, beyond which this first-order theory isn't trusted. At face value, and if the crystal stays solid, it gives −4482 at 400 K, −4481 at 500 K, −4480 at 700 K, −4478 at 1000 K, −4476 at 1300 K and an average of −4480 from 300 to 1000 K, which isn't counted as a result. The modes and the stiffness are kept as at 0 K, so a real crystal's coefficient usually rises further when hot.", "At 300 K the coefficient is the mean Grüneisen parameter, −198.37, times the heat capacity, 2.11 J/(K cm³), over three times the bulk modulus, 31.1 GPa by Reuss's bound, all at the volume that zero-point motion gives at 0 K. The first two multiply to the thermal pressure coefficient, by which the pressure rises at fixed volume: −418.82 MPa/K. The full quasi-harmonic approximation, which lets the crystal soften as it swells, runs away by 300 K. Here the full approximation takes each frequency as a straight line in the strain. In our test on seven cubic crystals, a fifth to a third of its rise over the first-order value came from that simplification.", "The lowest third of the modes, at 59 cm⁻¹ on average and with 46% of their kinetic energy on Rh, have a Grüneisen parameter of −589.56, and add −4494 × 10⁻⁶/K to the mean coefficient. For the middle third (117 cm⁻¹, 62% on Ce) those are 1.42 and 10.6, and for the highest (214 cm⁻¹, 56% on As) −0.18 and −1.3. Each parameter may be off by 0.4 or more. The electrons add 1.9 × 10⁻⁶/K to the mean coefficient.", "Modes with a negative Grüneisen parameter, which stiffen as the crystal swells, take 4509 × 10⁻⁶/K from the mean coefficient, which is more than the rest adds. They lie at 1 cm⁻¹ on average, with 71% of their kinetic energy on Rh.", "Zero-point motion changes the static crystal's volume by −0.37%, and warming to 300 K by a further −98.22%, which makes 0.34 Å³ per atom. The bulk modulus, 58.5 GPa in the static crystal, changes far more steeply with that than a crystal's usually does. So it isn't given when warm, and the coefficients, which are divided by it, are less sure. The heat capacity at 300 K is 24.4 J/(K·mol of atoms) at constant volume, and 19586.3 at constant pressure. Of each, 0.5 is the electrons'.", "The calculated modes' frequencies follow, in cm⁻¹ at the volume of 0 K, with each one's Grüneisen parameter under an even pressure in brackets. At q = (1/2, 0, 0), which stands for 50.0% of the zone: 2 × 1 (−6945), 2 × 47 (−12), 2 × 49 (2.47), 2 × 50 (4.20), 2 × 77 (3.96), 2 × 92 (2.04), 2 × 97 (2.05), 2 × 108 (0.73), 2 × 111 (1.81), 2 × 116 (1.68), 2 × 118 (2.03), 2 × 142 (0.96), 2 × 152 (0.14), 2 × 170 (0.46), 2 × 228 (−0.09), 2 × 234 (−0.22), 2 × 244 (−0.70), 2 × 255 (−0.75). At q = (1/2, 1/2, 0), which stands for 50.0% of the zone: 4 × 25 (−40), 4 × 78 (2.05), 4 × 94 (1.87), 4 × 105 (0.86), 4 × 120 (1.85), 4 × 132 (1.18), 4 × 158 (−0.14), 4 × 229 (−0.01), 4 × 253 (−0.42). Here q is in the reciprocal axes of the conventional cell.", "In DFT the crystal is stable at the wavevectors that were calculated, near the volume that zero-point motion gives it, and hasn't been tested elsewhere. The electrons are smeared by 0.25 eV, which can hide an instability that comes from states near the Fermi level. The crystal is stable throughout the zone in the learned potential PET-OMat, on a structure that the potential relaxed and DFT didn't. Left out are defects, melting and other changes of phase, and any anharmonicity beyond the modes' shift with strain. Ce keeps one valence at every temperature here, though in some real metals that changes, and the volume with it. Where Ce's does, it adds to the expansion."], "on_the_method": {"caveats": ["The full quasi-harmonic approximation, which lets the crystal soften as it swells, runs away by 300 K. Here the full approximation takes each frequency as a straight line in the strain. In our test on seven cubic crystals, a fifth to a third of its rise over the first-order value came from that simplification."]}}, "run_times": {"this_calculation": ["PBEsol single point, 23 runs: from 17 s (12 atoms, 250 k-points) to 85 s (24 atoms, 3×3×3 k-mesh, spin-polarised) on 4 vCPUs, summing to 12 min.", "PBEsol single point, 27 runs (24 atoms): from 16 s (192 k-points) to 2.2 min (192 k-points, spin-polarised) on 16 vCPUs, summing to 16 min.", "PBEsol relaxation (24 atoms, 90 k-points, 15 steps): 4.2 min on 16 vCPUs (AMD EPYC).", "The learned potential PET-OMat, relaxation, and quasi-harmonic phonons in supercells (12-atom unit cell): 54 s on 4 vCPUs (Intel Xeon).", "Together these used 6.3 vCPU-hours."]}}